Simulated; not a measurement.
{"formula": "Cs3Ac2NpS6", "space_group": "C2/m", "property": "a calculation that gave no result", "of": {"calculation": "a core-hole calculation", "settings": {"element": "Cs", "functional": "hse06"}}, "method": {"name": "a core-hole calculation in HSE06, for the crystal as relaxed in r²SCAN+rVV10", "program": "dft"}, "notes": ["The remaining notes are on the crystal's structure and ground state.", "A partly filled 5f shell has several states in r²SCAN, and a calculation can end in one that is up to 0.1 eV per atom above the lowest, with another gap and another ranking of the magnetic orders.", "The ground state's moments on neptunium are the spins alone, without the orbital moments that spin–orbit coupling brings. The real moments on neptunium, and their order, may be quite different, or they may vanish.", "r²SCAN puts the filled 5f levels of neptunium too high and the empty ones too low, so the real gap may be much wider than r²SCAN's.", "With spin–orbit coupling a gap in r²SCAN+rVV10 is usually too narrow, so it needn't be nearer the real one than the gap without.", "r²SCAN+rVV10 can choose the wrong magnetic order, or give one to a crystal that really has none."], "structure": {"cell": {"a": 7.564, "b": 13.099, "c": 8.432, "beta": 107.4}, "sites": [["Cs", "2a", 0, 0, 0], ["Cs", "4g", 0, 0.3317, 0], ["Ac", "4h", 0, 0.1665, 0.5], ["Np", "2d", 0, 0.5, 0.5], ["S", "4i", 0.2442, 0, 0.692], ["S", "8j", 0.2236, 0.34, 0.691]], "relaxed_in": "r²SCAN+rVV10", "starting_structure": "a calculated one from the Alexandria database"}, "ground_state": {"method": "r²SCAN+rVV10", "program": "dft", "energy_above_hull_meV_per_atom": 7, "magnetic_order": "antiferromagnetic"}, "notes_on_the_results": {"notes": ["It was stopped before it finished.", "The remaining notes are on the crystal's structure and ground state.", "The spins lie 7.6 Å or more apart and hardly couple, so they would be paramagnetic at all but the lowest temperatures."]}, "run_times": {"this_calculation": ["HSE06 single point, unfinished (24 atoms, 12 k-points, spin-polarised): 6.3 h on 16 vCPUs (Intel Xeon)."]}}